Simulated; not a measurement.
{"formula": "Cd5(AsO4)3Cl", "space_group": "P6_3/m", "property": "orbital make-up of the electronic states", "method": {"name": "r²SCAN, with Löwdin's projections of the states", "program": "our DFT code", "known_error": "In our tests on 61 crystals, our DFT code and VASP agreed within 0.05 eV on a centre and 1 point on a share nine times in ten, but another choice of orbitals often changes a share by 10 to 60% of itself, and typically moves a centre by 0.1 eV, or by 0.3 for an early metal's d and 0.7 for a metal's p."}, "notes": ["Our DFT code projects the states on free atoms' orbitals, made orthogonal by Löwdin's method, and our own script averages over energy, so counts and shares are approximate.", "A shell's centre is the mean energy of the middle 80% of its filled states, over all its element's atoms, and its marks are the means around their 10% and 90% points. Its count includes its share of the bonds, so a formally empty shell has one too.", "What a shell has below the lowest energy that is counted, as in the 2s bands of N, O and F, is left out, so its count can be short.", "In our tests against measurement (in arXiv:1505.05245 and arXiv:2007.11150), r²SCAN put the d states of Zn and Cd 1.6 to 3.2 eV too high.", "Energies are from the valence-band top, and states are counted down to −12 eV, or −17 for Cd 4d and As 4s. A shell may have gaps between its marks, so its centre is a mean and needn't be a level. Weight in a distant band can pull a mark far out, and the centre too.", "The shares of the highest filled and the lowest empty state are means over any states that are degenerate with them. Those within 0.3 eV can differ, since a flatter band nearby can outweigh that state.", "The remaining notes are on the crystal's structure and ground state.", "The gap of an oxide of Zn, Cd, In or tetravalent Sn in r²SCAN is often half the real one."], "caution": "Some of these results are doubtful; see the notes after them.", "structure": {"cell": {"a": 10.099, "c": 6.534}, "sites": [["Cd", "4f", "1/3", "2/3", 0.0025], ["Cd", "6h", 0.2744, 0.0337, 0.25], ["As", "6h", 0.4062, 0.3815, 0.25], ["O", "6h", 0.1599, 0.643, 0.25], ["O", "6h", 0.539, 0.1407, 0.25], ["O", "12i", 0.0825, 0.3443, 0.5463], ["Cl", "2a", 0, 0, 0.25]], "relaxed_in": "r²SCAN", "starting_structure": "a calculated one from the Materials Cloud three-dimensional crystals database, as copied in the data set Massive Atomic Diversity"}, "values": {"filled_shells": {"Cd 4d": {"electrons_per_atom": 9.9, "centre_eV": -6.52, "lower_mark_eV": -7.1, "upper_mark_eV": -4.8}, "As 4s": {"electrons_per_atom": 0.5, "centre_eV": -8.78, "lower_mark_eV": -9.2, "upper_mark_eV": -6.2}, "As 4p": {"electrons_per_atom": 1.2, "centre_eV": -4.88, "lower_mark_eV": -7.1, "upper_mark_eV": -2.9}, "O 2p": {"electrons_per_atom": 5.1, "centre_eV": -2.77, "lower_mark_eV": -6.6, "upper_mark_eV": -0.9}, "Cl 3p": {"electrons_per_atom": 5.7, "centre_eV": -1.96, "lower_mark_eV": -4.2, "upper_mark_eV": -0.5}}, "shares_within_0.3_eV_of_the_valence_band_top_percent": {"Cl 3p": 94, "O 2p": 4, "Cd 4d": 1}, "shares_within_0.3_eV_of_the_conduction_band_bottom_percent": {"As 4s": 11, "O 2p": 8, "the rest": 81}, "shares_of_the_highest_filled_state_percent": {"Cl 3p": 96, "O 2p": 3, "Cd 4d": 1}, "shares_of_the_lowest_empty_state_percent": {"As 4s": 11, "O 2p": 4, "the rest": 85}}, "ground_state": {"method": "r²SCAN", "program": "our DFT code", "energy_above_hull_meV_per_atom": 0, "magnetic_order": "none"}, "notes_on_the_results": {"notes": ["The rest of the states lies in shells that aren't named, such as most elements' outer s, or in no orbital, as between the atoms. At the conduction-band bottom it is so large that the named shells are a poor description. Most metals' empty p shells aren't projected on, so their neighbours' counts and shares take in part of that weight."]}, "run_times": {"this_property": ["Our DFT code, r²SCAN single point with density of states (42 atoms, 36 k-points, 441-point k-mesh for the density of states): 67 s on 16 vCPUs (AMD EPYC)."]}}